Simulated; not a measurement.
{"formula": "TiPO4", "space_group": "Cmcm", "property": "electric field gradients and quadrupole couplings", "method": {"name": "r²SCAN+U (U = 1.4 eV on Ti)", "program": "dft", "known_error": "In our tests on 74 crystals, none a known magnet or with a U, 83 quadrupole couplings lay typically 10% from the measured ones, but small ones can be far off, and in four salts with nearly degenerate d orbitals Fe's Mössbauer splittings were mostly 1.6 to 3 times too large."}, "notes": ["The gradients are for atoms at rest. Vzz is the tensor's principal value of largest size. A coupling is the size of eQVzz/h, for the isotope's tabulated quadrupole moment Q (Stone, IAEA, INDC(NDS)-0833, 2021). A site's number counts its element's sites in the structure's order.", "The gradients are those of the magnetic state, whose order, uneven filling of the orbitals or slight distortion can give a site a gradient or an asymmetry that the structure's symmetry forbids. Where it makes a site's atoms differ, the largest is given. An NQR line leaves out the hyperfine field of that order, which would split it.", "The remaining notes are on the crystal's structure and ground state.", "r²SCAN+U can choose the wrong magnetic order, or give one to a crystal that really has none.", "A U can give moments to a compound with one d electron that really has none, as it does the metal SrVO₃, and VO₂, whose ions really pair."], "caution": "Some of these results are doubtful; see the notes after them.", "values": {"sites": {"Ti": {"Vzz_1e21_V_per_m2": -4.54, "asymmetry": 0.54, "Vzz_axis": "at 49° to its shortest bond (to O)", "isotope": "49Ti", "quadrupole_coupling_size_MHz": 27.1, "highest_NQR_line_MHz": 5.64}, "P": {"Vzz_1e21_V_per_m2": 0.59, "asymmetry": 0.99}, "O1": {"Vzz_1e21_V_per_m2": 8.95, "asymmetry": 0.26, "isotope": "17O", "quadrupole_coupling_size_MHz": 5.54, "highest_NQR_line_MHz": 1.64}, "O2": {"Vzz_1e21_V_per_m2": 9.17, "asymmetry": 0.51, "isotope": "17O", "quadrupole_coupling_size_MHz": 5.67, "highest_NQR_line_MHz": 1.63}}}, "structure": {"cell": {"a": 5.304, "b": 7.935, "c": 6.434}, "sites": [["Ti", "4a", 0, 0, 0], ["P", "4c", 0, 0.3495, 0.25], ["O", "8f", 0, 0.2423, 0.0541], ["O", "8g", 0.2411, 0.4615, 0.25]], "relaxed_in": "r²SCAN+U (U = 1.4 eV on Ti)", "starting_structure": "a calculated one from the Open Quantum Materials Database"}, "ground_state": {"method": "r²SCAN+U", "program": "dft", "energy_above_hull_meV_per_atom": 0, "magnetic_order": "antiferromagnetic"}, "notes_on_the_results": {"notes": ["Where the asymmetry is near 1, Vzz's sign and axis say little.", "The remaining notes are on the crystal's structure and ground state.", "The crystal's relaxation began in space group P2_1/m with 24 atoms in the primitive cell, and ended within 0.03 Å of the higher symmetry of space group Cmcm.", "The electrons with a U may settle in several states, and this is the lowest that a search found in this cell."]}, "run_times": {"this_property": ["r²SCAN+U single point with electric field gradients (24 atoms, 144 k-points, spin-polarised): 25 s on 16 vCPUs (AMD EPYC)."]}}